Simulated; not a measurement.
{"fragment": "Ti(CH3)Cl3", "formula": "TiCH3Cl3", "covered_by": "H*, 24 in the cell, or 17.6 a nm²", "face": "C54-TiSi₂(111)", "about": "Part of a network of reactions for the thermal atomic layer deposition of TiSi2 on itself. The slab was cut from the crystal at rev-vdW-DF2's lattice (a = 4.805, b = 8.267, c = 8.541 Å), and is 6.9 Å thick, with its lowest 42% of atoms held and Si outermost. In rev-vdW-DF2 it had the lowest surface energy of 26 endings of 9 low-index faces that aren't polar, each in its smallest cell, at chemical potentials midway between those of the film's equilibria with its two neighbouring solids. In rev-vdW-DF2's tests of this slab with Cl, CO and an adatom, a finer k-mesh than the energies' moved an energy of adsorption by up to 0.01 eV (1.1%), a wider cell (where the site was the same) by 0.006 eV (0.5%), and more held layers by 0.04 eV (3.5%), where the percentages are of those energies' mean size. The film is taken to be this form of the crystal, though it may grow in another, or be amorphous.", "method": "Plane-wave PAW DFT in our DFT code. rev-vdW-DF2 made the structures and vibrations, from starts that learned potentials proposed, and r²SCAN+rVV10, optB88-vdW and RPBE are single points on those structures. optB88-vdW is close kin to rev-vdW-DF2, so their agreement shows little. RPBE has no dispersion, so it binds large fragments too weakly, to the slab and to each other. A star marks what is adsorbed. Energies are electronic, with no zero-point energy unless they say so. PET-MAD ran with D3 dispersion. The slab is Ti24Si48, with its lowest 30 atoms held, in a cell of 1.36 nm² by 27.5 Å, with a dipole correction. Its k-mesh is 2×2 shifted for structures and 3×3 for energies, which are extrapolated from a Gaussian smearing of 0.2 eV. Each energy had a search for lower electronic states. rev-vdW-DF2's also tested for a magnet, and the other methods have spin only where it found one. In a bond or a structure the slab's atoms are marked (s) and the layer's (l), and z is from the slab's highest atom under the layer alone. Atoms count as bonded within 1.22 times the sum of their covalent radii plus 0.1 Å, and hollows of different stacking aren't told apart. Wavenumbers are with the slab held still, so by the reduced mass the stretch of a bond to one of its atoms is too low, by up to about half where that atom is much the lighter. The layer is held still too, so the stretch of a heavy atom's bond to one of its light atoms can be several times too low. The layer's copies are spectators, and whatever the equation names is added to them. Every structure has that same count, which stay whole on the slab but are arranged anew, and its energy is taken against the layer alone, as its own search arranged it, which needn't be the lowest way. What is added can squeeze the spectators into the rest of a small cell, which can cost more than on a wide face at this coverage. Only a metal atom that is added, bare or in a complex, may bond to spectators, and not if one of its ligands is their like. Any other bond to one counts as another species, and so as another step. Whether such a layer would form, or last at a process's temperature, isn't tested here.", "the_layer_alone_in_rev-vdW-DF2": {"copies_by_their_bonds": {"H to 1 Si and 1 Ti": 13, "H to 1 Si": 8, "H to 2 Ti": 2, "H to 1 Si and 2 Ti": 1}, "it_rebuilds_the_face": "It moves atoms of the slab by up to about 1.5 Å."}, "known_errors": ["Against 9 binding energies of H, O and small molecules on Ru, Rh and Ir, derived from measurements, the mean absolute error was 0.33 eV (29% of the mean size) in rev-vdW-DF2, 0.49 (43%) in r²SCAN+rVV10, 0.33 (29%) in optB88-vdW and 0.29 (25%) in RPBE. In rev-vdW-DF2, all of them were too strong. RPBE's error is mostly that of NH₃ and two alkanes, which it binds too weakly or not at all. In rev-vdW-DF2, 7 differences between them of over 0.2 eV (0.61 on average) were 25% off, and 100% had the right sign. So rev-vdW-DF2 missed our pass mark (0.2 eV and 25%, with differences under 50% off and 85% right in sign). Trends between faces are barely tested. No measured case had a halogen, a precursor or a large ligand, or was on Mo or a compound.", "In all 26 whole reactions that were checked against tabulated enthalpies (of metal halides, carbonyls and RuO₄), all four methods put the way from the gaseous precursor to the film too far uphill, by a mean 1.6 to 1.9 eV a molecule (47% to 57% of the mean size). Their spread doesn't show this error, and how it's shared among the steps is unknown.", "That check is of clean faces. Among spectators only two values were checked, water's binding among O on Ru and CO's barrier to burning among O on Rh (with 0.44 of a layer, against the measured 0.5), and the mean absolute error was 0.18 eV (20% of the mean size) in rev-vdW-DF2, 0.33 (37%) in r²SCAN+rVV10, 0.18 (21%) in optB88-vdW and 0.27 (30%) in RPBE. These are too few for a pass.", "A lower arrangement may exist. A fragment that is no step's reactant has seldom had such a start.", "Of 161 random states and tops on covered faces, a search twice as long from another seed found one lower by over 0.1 eV for 29 (18%), by 1.12 eV at most, and only a higher one for 25. It found one for 1 of the 2 that had none.", "In 14 random cases with no spin in the narrower cells, VASP's r²SCAN+rVV10 gave the saddles' heights over their two ends within 0.008 eV of this program's on average (1.0% of their mean size), and 0.04 eV at worst."], "search": "The learned potential PET-MAD relaxed 112 starts, and then 176 changes to the lowest. The starts brought the free molecule down onto the layer or into a hole in it, or took its poses from the clean face, so a lower form may lie behind a barrier. Some were set aside, as it broke up (18 starts); one of the slab's atoms left its site (5 starts); two spectators came within bonding distance (3 starts). Another learned potential relaxed the lowest again. DFT relaxed 6 of the proposed structures. The given state is from one that was taken from the path of a step.", "reaction": "Ti(CH3)Cl3(g) → Ti(CH3)Cl3*", "its_energy_eV": {"covered": {"rev-vdW-DF2": -0.74, "r²SCAN+rVV10": -0.81, "optB88-vdW": -0.62, "RPBE": 1.29, "range": "2.10 eV, 243% of their mean size (0.19 eV without RPBE)", "signs": "differ, but only by RPBE's"}, "clean": {"rev-vdW-DF2": -1.11, "r²SCAN+rVV10": -1.08, "optB88-vdW": -1.14, "RPBE": 0.09}}, "rise_from_the_clean_face_eV": {"rev-vdW-DF2": 0.37, "r²SCAN+rVV10": 0.27, "optB88-vdW": 0.52, "RPBE": 1.2, "range": "0.93 eV, 158% of their mean size (0.25 eV without RPBE)", "signs": "agree"}, "entrance": {"about": "A rough estimate of what it costs to get through the layer. PET-MAD pressed the molecule through the layer onto the slab and lifted it off in several ways, and DFT relaxed only the highest point of the lowest one or two, with the height of its centre held and springs that keep its bonds from stretching far, which can raise it. A point whose layer then moved by over 0.8 Å is passed over, so the easiest way in may be lower. It lay 2.9 Å from the slab. That is no saddle, it includes any rearranging of the layer, and the factor has no entropy. In rev-vdW-DF2 it takes 0.6 eV/Å to hold it there, so it's on a steep slope, and the top lies elsewhere. The layer moved by up to 0.3 Å in that relaxation, so a point further in may lie higher.", "above_the_free_molecule_eV": {"rev-vdW-DF2": 0.16, "r²SCAN+rVV10": 0.11, "optB88-vdW": 0.09, "RPBE": 1.51, "range": "1.42 eV, 304% of their mean size (0.07 eV without RPBE)", "signs": "agree"}, "°C": [200, 300, 400], "log10_Boltzmann_factor": {"rev-vdW-DF2": [-1.7, -1.4, -1.2], "r²SCAN+rVV10": [-1.2, -1.0, -0.8], "optB88-vdW": [-0.9, -0.8, -0.7], "RPBE": [-16.1, -13.3, -11.3], "range": [15.2, 12.5, 10.6], "range_without_RPBE": [0.8, 0.6, 0.5]}}, "in_rev-vdW-DF2": {"bonded": "Ti to 2 Si and 3 Ti; C to 1 Si; Cl to 1 Ti (×2); Ti to a spectator's H", "bonded_on_the_clean_face": "Ti to 3 Si and 1 Ti; C to 1 Si; Cl to 1 Si", "bonds_to_the_slab_Å": {"Ti1–Si(s)": [2.47, 2.61], "Ti1–Ti(s)": [3.05, 3.32, 3.38], "C2–Si(s)": [1.97], "Cl7–Ti(s)": [2.48], "Cl8–Ti(s)": [2.61]}, "own_bonds_Å": {"Ti1–C2": 2.51, "C2–H3": 1.1, "C2–H4": 1.11, "C2–H5": 1.1, "Ti1–Cl6": 2.27, "Ti1–Cl7": 2.43, "Ti1–Cl8": 2.43}, "bader_charge_e": -0.89, "bader_charges_e": {"Ti1": 1.54, "C2": -0.69, "H3": 0.06, "H4": -0.01, "H5": 0.06, "Cl6": -0.58, "Cl7": -0.62, "Cl8": -0.64}, "work_function_eV": {"the_layer_alone": 4.68, "with_it": 4.8}, "to_the_nearest_spectators_Å": ["Ti1–H(l) 1.95", "H3–H(l) 2.15", "Cl7–H(l) 2.39"], "structure_Å": "Ti1 0.00 0.00 0.84; C2 -2.15 -0.88 1.78; H3 -2.37 -1.95 1.90; H4 -1.28 -0.67 2.44; H5 -2.97 -0.27 2.20; Cl6 1.56 0.88 2.24; Cl7 -1.29 2.01 1.23; Cl8 0.98 -2.20 1.12; Ti(s) -0.88 -0.98 -2.21; Ti(s) 2.13 -1.69 -1.17; Ti(s) -1.15 1.91 -1.25; Si(s) 1.06 0.65 -1.30; Si(s) -2.36 -0.55 -0.15; H(l) -0.76 -1.31 -0.39; H(l) -1.65 -3.37 0.46; H(l) 0.23 3.80 0.82"}, "doubts": ["Some of these results are doubtful; see the notes after them."], "notes_on_the_results": {"doubts": ["Ti(CH3)Cl3*, with the layer, moves an atom of the slab by about 2.05 Å, so it doesn't simply lie on the face as that was cut.", "On PET-MAD 21 of 112 starts of Ti(CH3)Cl3* broke up, so it may split where it reaches the slab, as most of those starts put it in a ready hole in the layer. Its state is only the lowest that stayed whole.", "In rev-vdW-DF2 1 of 5 starts of Ti(CH3)Cl3* on the clean face didn't stay as they were. The lowest of those became TiCl3* + CH3*, 0.35 eV below the given state, which may be short-lived."]}, "run_times": ["a search for a fragment's layers with the learned potential PET-MAD (104 atoms): 2,263 s on 16 vCPUs (AMD EPYC).", "anneals by molecular dynamics, and relaxations with a learned potential, and not DFT (96 atoms): 98 s on one shared H100.", "relaxations with a learned potential, and not DFT, 2 runs (96 to 104 atoms): 1 s each on one shared H100.", "rev-vdW-DF2 relaxation of a slab in our DFT code, 11 runs (96 to 104 atoms): 48 to 918 s each on 16 vCPUs (AMD EPYC, Intel Xeon).", "rev-vdW-DF2 single point on a slab in our DFT code, with a search for lower electronic states, 7 runs (96 to 104 atoms): 20 to 937 s each on 16 vCPUs (AMD EPYC, Intel Xeon).", "a search for a fragment's poses with the learned potential PET-MAD (80 atoms): 758 s on 16 vCPUs (AMD EPYC).", "a search for a fragment's poses among spectators with the learned potential PET-MAD (104 atoms): 2,339 s on 16 vCPUs (Intel Xeon).", "r²SCAN+rVV10 single point on a slab in our DFT code, with a search for lower electronic states, 4 runs (96 to 104 atoms): 148 to 205 s each on 16 vCPUs (AMD EPYC, Intel Xeon).", "optB88-vdW single point on a slab in our DFT code, with a search for lower electronic states, 4 runs (96 to 104 atoms): 31 to 401 s each on 16 vCPUs (AMD EPYC, Intel Xeon).", "RPBE single point on a slab in our DFT code, with a search for lower electronic states, 4 runs (96 to 104 atoms): 37 to 100 s each on 16 vCPUs (AMD EPYC, Intel Xeon).", "rev-vdW-DF2 force constants of an adsorbate by finite differences in our DFT code, 2 runs (104 atoms): 313 to 566 s each on 16 vCPUs (AMD EPYC, Intel Xeon).", "rev-vdW-DF2 relaxation with a molecule's height held in our DFT code, with the learned potential PET-MAD choosing the steps, 2 runs (104 atoms): 92 to 209 s each on 16 vCPUs (AMD EPYC, Intel Xeon)."]}